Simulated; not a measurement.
{"formula": "C14H16S4", "space_group": "P-1", "property": "orbital make-up of the electronic states", "method": {"name": "r²SCAN+rVV10, with Löwdin's projections of the states", "program": "our DFT code", "known_error": "In our tests on 61 crystals, our DFT code and VASP agreed within 0.05 eV on a centre and 1 point on a share nine times in ten, but another choice of orbitals often changes a share by 10 to 60% of itself, and typically moves a centre by 0.1 eV, or by 0.3 for an early metal's d and 0.7 for a metal's p."}, "notes": ["Our DFT code projects the states on free atoms' orbitals, made orthogonal by Löwdin's method, and our own script averages over energy, so counts and shares are approximate.", "A shell's centre is the mean energy of the middle 80% of its filled states, over all its element's atoms, and its marks are the means around their 10% and 90% points. Its count includes its share of the bonds, so a formally empty shell has one too.", "Energies are from the valence-band top, and states are counted down to −12 eV, or −17 for C 2p and S 3p. A shell may have gaps between its marks, so its centre is a mean and needn't be a level. Weight in a distant band can pull a mark far out, and the centre too.", "The shares of the highest filled and the lowest empty state are means over any states that are degenerate with them. Those within 0.3 eV can differ, since a flatter band nearby can outweigh that state.", "The rest of the states lies in shells that aren't named, such as most elements' outer s, or in no orbital, as between the atoms.", "The remaining notes are on the crystal's structure and ground state.", "In a crystal of molecules, the gap in r²SCAN+rVV10 was typically 35 to 45% narrower than by G₀W₀ in our tests."], "values": {"filled_shells": {"C 2p": {"electrons_per_atom": 3.1, "centre_eV": null, "lower_mark_eV": null, "upper_mark_eV": -3.6}, "H 1s": {"electrons_per_atom": 0.7, "centre_eV": -6.54, "lower_mark_eV": -10.7, "upper_mark_eV": -4.1}, "S 3p": {"electrons_per_atom": 3.9, "centre_eV": -5.12, "lower_mark_eV": -9.5, "upper_mark_eV": -1.6}}, "shares_within_0.3_eV_of_the_valence_band_top_percent": {"S 3p": 47, "C 2p": 45, "H 1s": 5, "the rest": 3}, "shares_within_0.3_eV_of_the_conduction_band_bottom_percent": {"S 3p": 42, "C 2p": 30, "H 1s": 2, "the rest": 26}, "shares_of_the_highest_filled_state_percent": {"S 3p": 51, "C 2p": 43, "H 1s": 4, "the rest": 2}, "shares_of_the_lowest_empty_state_percent": {"S 3p": 52, "C 2p": 24, "the rest": 24}}, "structure": {"cell": {"a": 5.116, "b": 10.332, "c": 13.346, "alpha": 107.55, "beta": 98.89, "gamma": 89.58}, "sites": [["C", "2i", 0.0497, 0.2871, 0.1076], ["C", "2i", 0.0544, 0.9486, 0.516], ["C", "2i", 0.0462, 0.509, 0.2364], ["C", "2i", 0.0823, 0.4389, 0.1207], ["C", "2i", 0.1403, 0.5867, 0.7409], ["C", "2i", 0.1717, 0.7202, 0.8286], ["C", "2i", 0.2591, 0.5575, 0.6546], ["C", "2i", 0.2415, 0.9355, 0.3452], ["C", "2i", 0.3467, 0.9659, 0.1742], ["C", "2i", 0.3625, 0.8965, 0.2594], ["C", "2i", 0.4307, 0.2456, 0.8811], ["C", "2i", 0.4435, 0.1026, 0.8929], ["C", "2i", 0.459, 0.2217, 0.7641], ["C", "2i", 0.4443, 0.4367, 0.4837], ["H", "2i", -0.0749, 0.4677, 0.0669], ["H", "2i", 0.0279, 0.3884, 0.7506], ["H", "2i", -0.0052, 0.776, 0.9754], ["H", "2i", 0.1614, 0.8083, 0.799], ["H", "2i", 0.149, 0.9494, 0.1255], ["H", "2i", 0.2318, 0.2523, 0.1438], ["H", "2i", 0.2356, 0.52, 0.2903], ["H", "2i", 0.2488, 0.2956, 0.9014], ["H", "2i", 0.2525, 0.0484, 0.8581], ["H", "2i", 0.2653, 0.1936, 0.713], ["H", "2i", 0.2721, 0.4666, 0.103], ["H", "2i", 0.3659, 0.7276, 0.8788], ["H", "2i", 0.3817, 0.076, 0.2075], ["H", "2i", 0.4019, 0.6902, 0.0669], ["H", "2i", 0.4647, 0.6889, 0.2517], ["H", "2i", 0.5117, 0.8979, 0.0246], ["S", "2i", 0.0389, 0.0781, 0.3714], ["S", "2i", 0.2195, 0.3965, 0.5563], ["S", "2i", 0.2785, 0.85, 0.4431], ["S", "2i", 0.4636, 0.678, 0.6291]], "relaxed_in": "r²SCAN+rVV10", "starting_structure": "a measured one from the Crystallography Open Database"}, "ground_state": {"method": "r²SCAN+rVV10", "program": "our DFT code", "energy_above_hull_meV_per_atom": 156, "magnetic_order": "none"}, "notes_on_the_results": {"notes": ["Part of C 2p lies far down, among the s bands, which pull its lower mark down to −12.6 eV, and can pull its centre too, which comes out at −6.72 eV, so neither is given as a value.", "The remaining notes are on the crystal's structure and ground state.", "Its volume ends 7% smaller than in the measured structure from which it began. The calculation leaves out thermal and zero-point expansion."]}, "run_times": {"this_property": ["Our DFT code, r²SCAN+rVV10 single point with density of states (68 atoms, 45 k-points, 330-point k-mesh for the density of states): 2.6 min on 16 vCPUs (AMD EPYC)."]}}